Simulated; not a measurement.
{"formula": "SrGdCoO4", "space_group": "I4mm", "property": "effective masses", "method": {"name": "r²SCAN+U without spin–orbit coupling or phonons, as the bare bands' conductivity masses, averaged over each edge's carriers at 300 K", "program": "The DFT code and BoltzTraP2 26.3.1"}, "notes": ["A carrier's mass is the harmonic mean over directions.", "The distance to the next band is the least at one k-point, among the states within 0.1 eV of the edge.", "The masses are averaged over magnetic domains.", "Spin–orbit coupling on its heavy atoms can change the masses markedly.", "The moments are held in their order, which a real crystal may have lost at 300 K. Another order, even of nearly the same energy, can halve or double a heavy mass.", "Values are capped at 50 mₑ. A heavier mass is only rough, and the interpolation's noise can make it far too light.", "These masses can depend strongly on the U, and with the same U two codes differed by a quarter in one of our tests. Real carriers in such a crystal may hop as small polarons, which are left out.", "The remaining notes are on the crystal's structure and ground state.", "In our tests on oxides, the gap in r²SCAN with a U missed measured ones by 0.5 eV on average, and was about as often too wide as too narrow.", "r²SCAN+U can choose the wrong magnetic order, or give one to a crystal that really has none."], "caution": "Some of these results are doubtful; see the notes after them.", "structure": {"cell": {"a": 3.759, "c": 12.006}, "sites": [["Sr", "2a", 0, 0, 0], ["Gd", "2a", 0, 0, 0.2801], ["Co", "2a", 0, 0, 0.6398], ["O", "2a", 0, 0, 0.4714], ["O", "2a", 0, 0, 0.8016], ["O", "4b", 0, 0.5, 0.1528]], "relaxed_in": "r²SCAN+U (U = 2.3 eV on Co)", "starting_structure": "a calculated one from the Materials Project"}, "values": {"electron_mass_mₑ": 1.1, "electron_masses_by_direction_mₑ": {"in the ab plane": 0.74, "along c": "over 50"}, "electron_density_of_states_mass_mₑ": 2.6, "effective_density_of_conduction_states_at_300_K_per_cm3": 1e+20, "distance_to_the_next_conduction_band_of_its_spin_eV": 0.17, "hole_mass_mₑ": 4.5, "hole_masses_by_direction_mₑ": {"in the ab plane": 3.3, "along c": 15}, "hole_density_of_states_mass_mₑ": 4.9, "effective_density_of_valence_states_at_300_K_per_cm3": 2.7e+20, "distance_to_the_next_valence_band_of_its_spin_eV": 0.0}, "ground_state": {"method": "r²SCAN+U", "program": "dft", "energy_above_hull_meV_per_atom": 18, "magnetic_order": "antiferromagnetic"}, "notes_on_the_results": {"notes": ["Electrons: 0.74 mₑ in the ab plane and 110 along c, with a harmonic mean of 1.11. Their density-of-states mass, with all bands and valleys, is 2.58 mₑ. At the edge's own wavevector, the next band of its spin lies 0.21 eV higher. Among the states within 0.1 eV of the edge, that vertical distance falls to about 0.17 eV.", "The magnetic cell is twice as large as the crystal's primitive cell. That folds the bands, so the next band can be the same one, brought from another wavevector.", "The remaining notes are on the crystal's structure and ground state.", "Learned potentials relaxed some other structures of this formula and put them higher, and DFT didn't calculate them, so one may still be lower."], "on_the_method": {"known_error": "We have no test on magnets or on bands as narrow as its holes', whose masses depend strongly on the functional and the U, and whose real carriers often hop as small polarons."}}, "run_times": {"this_property": ["r²SCAN+U single point with band energies, 5 runs (14 atoms, 270 k-points, spin-polarised): from 46 s (bands at 170 k-points) to 3.5 min (bands at 320 k-points) on 16 vCPUs, summing to 9.4 min.", "BoltzTraP2, band interpolation and Boltzmann transport (14 atoms, 16 bands, 702 irreducible k-points): 23 s on 4 vCPUs (AMD EPYC).", "Together these used 2.5 vCPU-hours."]}}